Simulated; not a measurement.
{"formula": "Rh4PtZn5", "space_group": "P4/mmm", "property": "plasma frequency and Fermi velocity", "method": {"name": "r²SCAN", "program": "The DFT code and BoltzTraP2 26.3.1", "known_error": "In our tests on 28 metals, its plasma frequencies missed the measured ones by 13% in the median and were mostly too high, most of all in the magnets Fe and FeSn, at 1.7 and 2.6 times the measured."}, "notes": ["BoltzTraP2 interpolated the bands from 2484 irreducible k-points. The sums over the Fermi surface are at 300 K, without spin–orbit coupling. The plasma frequency is Drude's, unscreened. All electrons are taken to have one mean free path λ, which isn't calculated. Correlations that make electrons heavier are left out."], "values": {"plasma_frequency_eV": 6.23, "rms_fermi_velocity_1e5_m_per_s": 7.42, "resistivity_times_mean_free_path_1e-16_ohm_m2": 9.82, "lowest_plasma_frequency_eV": 5.37, "highest_plasma_frequency_eV": 6.62, "resistivity_times_mean_free_path_along_best_axis_1e-16_ohm_m2": 8.46, "resistivity_times_mean_free_path_along_worst_axis_1e-16_ohm_m2": 14.5}, "structure": {"cell": {"a": 2.995, "c": 14.982}, "sites": [["Rh", "2g", 0, 0, 0.2026], ["Rh", "2g", 0, 0, 0.4011], ["Pt", "1a", 0, 0, 0], ["Zn", "1d", 0.5, 0.5, 0.5], ["Zn", "2h", 0.5, 0.5, 0.1051], ["Zn", "2h", 0.5, 0.5, 0.302]], "relaxed_in": "r²SCAN", "starting_structure": "a calculated one from the Alexandria database"}, "ground_state": {"method": "r²SCAN", "program": "dft", "energy_above_hull_meV_per_atom": 12, "magnetic_order": "none"}, "notes_on_the_results": {"notes": ["The plasma frequency is 6.62 eV in the ab plane and 5.37 along c, with a root mean square of 6.23. On their own k-mesh, these sums have 0.36 states per eV and atom at the Fermi level.", "The resistivity times λ is 8.46 × 10⁻¹⁶ Ω m² in the ab plane and 14.5 along c, with a harmonic mean of 9.82."]}, "run_times": {"this_property": ["r²SCAN single point with band energies (10 atoms, 324 k-points, bands at 70 k-points): 14 s on 4 vCPUs (AMD EPYC).", "r²SCAN single point with band energies, 9 runs (10 atoms, 324 k-points): from 9 s (bands at 156 k-points) to 23 s (bands at 1,242 k-points) on 16 vCPUs (AMD EPYC), summing to 2.5 min.", "BoltzTraP2, band interpolation and Boltzmann transport, 5 runs (10 atoms, 13 bands): from 14 s (70 irreducible k-points) to 52 s (2,484 irreducible k-points) on 4 vCPUs (Intel Xeon), summing to 1.9 min.", "Together these used 48 vCPU-minutes."]}}